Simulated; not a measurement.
{"formula": "K4Ac3PuO8", "space_group": "R-3m", "property": "magnetic ordering temperature, exchange couplings and magnons", "method": {"name": "r²SCAN+U (U = 1 eV on Pu) fit to collinear orders' energies, with a classical Monte Carlo", "program": "The DFT code and UppASD 6.0.2", "known_error": "Our tests had too few crystals with such spins to give its error."}, "notes": ["These values belong to the calculated collinear order, which may well not be the real one, and another order would have others.", "The couplings are from the energies of collinear orders, with the relaxed crystal held. 6 runs were made, in cells of up to 32 atoms. The k-meshes have 18 to 25 points. The order's distortion, which is averaged out of the structure, is left out of these runs too. It lowers the calculated order, so the model can understate that order's stability and its ordering temperature.", "The remaining notes are on the crystal's structure and ground state.", "With spin–orbit coupling a gap in r²SCAN+U is usually too narrow, so it needn't be nearer the real one than the gap without.", "r²SCAN+U can choose the wrong magnetic order, or give one to a crystal that really has none."], "caution": "Some of these results are doubtful; see the notes after them.", "structure": {"cell": {"a": 7.588, "c": 18.751}, "sites": [["K", "3a", 0, 0, 0], ["K", "9e", 0.5, 0, 0], ["Ac", "9d", 0.5, 0, 0.5], ["Pu", "3b", 0, 0, 0.5], ["O", "6c", 0, 0, 0.233], ["O", "18h", 0.1607, 0.8393, 0.5649]], "relaxed_in": "r²SCAN+U (U = 1 eV on Pu)", "starting_structure": "a calculated one from the Alexandria database"}, "values": {"curie_temperature_K": null}, "ground_state": {"method": "r²SCAN+U", "program": "dft", "energy_above_hull_meV_per_atom": 15, "magnetic_order": "ferromagnetic", "kind_of_order_is_decided_in_this_method": false}, "notes_on_the_results": {"notes": ["The fit is too poor for any of the figures below to be given as a value. Such a misfit comes from couplings of more than two spins, from orbitals that are filled differently in different orders, or from longer couplings than could be fitted.", "They are fitted to E = −Σ J e·e over pairs of unit vectors, so a positive J favours parallel spins. There are 2 couplings, out to 7.6 Å, which take in those of longer bonds. The fit misses the energies by 0.01 meV per spin, where those energies span 0.05 meV per spin. The spins are Pu 5.0 μB, by the orders' net moments. Spin–orbit coupling is left out, and the functional describes the f moments of Pu badly, so what follows may be far from the truth.", "No coupling reaches 0.01 meV, so its spins are as good as free, and there are no values.", "The remaining notes are on the crystal's structure and ground state.", "The ground state's moments on plutonium are the spins alone, without the orbital moments that spin–orbit coupling brings. The real moments on plutonium, and their order, may be quite different, or they may vanish.", "The magnetic order is undecided, since the lowest states are too close to rank with confidence. The spins lie 7.6 Å or more apart and hardly couple, so they would be paramagnetic at all but the lowest temperatures.", "The gap depends on the order: in r²SCAN+U and on the same k-points, another state, with opposed spins and no net moment, has a gap that is 0.06 eV wider.", "An order of the f orbitals shifts atoms by up to 0.01 Å, which is averaged out in the structure that is given."]}, "run_times": {"this_property": ["r²SCAN+U single point, 6 runs (32 atoms, spin-polarised): from 30 s (18 k-points) to 2.6 min (25 k-points) on 16 vCPUs (Intel Xeon), summing to 6.1 min."]}}